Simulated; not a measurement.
{"material": "amorphous Al₆₈Mg₃₂ oxynitride with 17% N", "nominal_atomic_percent": {"Al": 30.42, "Mg": 14.32, "N": 9.39, "O": 45.86}, "how_its_cells_were_made": "The learned potential PET-MAD-S 1.6 cooled 6 melts of about 98 atoms (starting temperature 3400 to 4000 K) at 76 to 87 K/ps, with its pressure corrected to DFT's, to 45% of their starting temperature, and then to 300 K in a few ps. VASP, in r²SCAN+rVV10 without spin, then relaxed each glass's atoms and volume at 0 K. Springs kept the hot anions from pairing. So fast a quench leaves more disorder than a real glass has, and the composition may really crystallise or unmix.", "cells": 6, "density": {"method": "The volume that VASP's r²SCAN+rVV10 gave after the learned potential's quench.", "known_error": "It was 4% from the measured density (root mean square) in 45 oxide glasses and dense films.", "g_per_cm3": 2.97}, "thermal_conductivity": {"method": "Calculated by the harmonic theory of Allen and Feldman, in r²SCAN+rVV10 without spin, by our plane-wave PAW DFT code. That relaxed each cell's atoms again at its volume, to 0.003 eV/Å, and found its force constants by perturbation theory, at 500 eV and Γ. They were interpolated to 4×4×4 wavevectors, with the long-ranged forces of the Born charges. A mode's diffusivity sums its couplings to the others by the heat flux, and we gave that sum's delta function a Gaussian's standard deviation of 1.4 to 1.5 meV, which is four spacings of the lower half of the modes. The modes have Bose–Einstein statistics, and the structure is frozen at every temperature. Anharmonicity, the long free paths of sound waves, any electrons' heat and a film's interfaces are left out.", "known_error": "It usually reads low, and it failed its check on films. For about 55 bulk oxide glasses at room temperature, it gave a median 0.8 of the measured value, and 0.65 to 1.1 for eight in ten. About a quarter of those were measured as diffusivities, which we multiplied by our own heat capacities. For 19 oxide and nitride films the median was 0.8 too, but that range was 0.5 to 1.6, and it predicted the changes between one laboratory's films no better than assuming none. In–Zn and In–Ga–Zn oxides read 0.45 to 0.75, and no oxide of Hf or Zr could be checked. Other temperatures are nearly unchecked, and the cold values can be much lower still, as Si₃N₄'s was at 100 K.", "numerical_tests": "In tests on three to fourteen oxide cells each, other k-points, a higher cutoff or HSE06 moved the value at 300 K by under 2%. Twice the atoms moved Al₂O₃'s by 2%, and SiO₂'s by −1 ± 8%. VASP's force constants, with our own sum, agreed within 3% in two cells.", "cautions": ["Some of these results are doubtful; see the notes after them."], "at_300_k_w_per_m_k": 1.47, "its_standard_error_over_the_cells": 0.03, "by_cell_at_300_k_w_per_m_k": {"1": 1.38, "2": 1.48, "3": 1.37, "4": 1.56, "5": 1.49, "6": 1.53}, "thermal_diffusivity_at_300_k_mm2_per_s": 0.608, "by_temperature_w_per_m_k": {"100 K": 0.59, "150 K": 0.925, "200 K": 1.17, "250 K": 1.34, "300 K": 1.47, "400 K": 1.63, "500 K": 1.72, "600 K": 1.77}, "notes_on_the_results": {"cautions": ["In cells 1, 2 and 5, halving or doubling the Gaussian changes the value at 100 K by 10 to 11%."]}}, "minimum_thermal_conductivity": {"method": "Cahill and Pohl's formula, for comparison, with the speeds of sound from Voigt's averages of VASP's r²SCAN+rVV10 elastic constants. For those a learned potential proposed how the ions follow a strain.", "known_error": "For about 75 oxides and nitrides, the value at 300 K was a median 1.0 times the measured one, and 0.7 to 1.6 for eight in ten. Such cells' Young's moduli average about a fifth under the measured ones, so the speeds are probably a tenth low.", "longitudinal_and_transverse_speeds_km_per_s": [7.9, 4.38], "at_300_k_w_per_m_k": 1.4, "at_high_temperature_w_per_m_k": 1.8}, "thermodynamics": {"method": "Our harmonic sums over the same r²SCAN+rVV10 modes of our DFT code, at constant volume.", "known_error": "They weren't checked against measurements. They leave out anharmonicity, expansion, the glass transition and the configurational entropy.", "heat_capacity_j_per_g_k": {"100 K": 0.243, "150 K": 0.425, "200 K": 0.584, "250 K": 0.713, "300 K": 0.814, "400 K": 0.951, "500 K": 1.03, "600 K": 1.09}, "vibrational_entropy_at_300_k_j_per_k_and_mole_of_atoms": 14.0, "zero_point_energy_mev_per_atom": 86.9}, "vibrations": {"method": "Our sums over the same harmonic r²SCAN+rVV10 modes and Allen–Feldman diffusivities of our DFT code, with the cells pooled. A participation ratio is 1 where all atoms share a mode's energy equally.", "known_error": "They weren't checked against measurements. In four cells of various glasses, VASP's wavenumbers agreed within about 5 cm⁻¹ (root mean square). So small a cell describes the lowest band poorly, and overstates a localised mode's participation ratio.", "columns": ["per cent of the modes", "their mean diffusivity in mm²/s", "per cent of the conductivity at 300 K", "their mean participation ratio at Γ", "per cent of the infrared intensity at Γ, by the Born charges of every cell"], "by_wavenumber_per_cm": {"0 to 100": [2.4, 1.409, 8.4, 0.29, 0.7], "100 to 200": [11.8, 0.796, 22.1, 0.45, 2.9], "200 to 300": [15.5, 0.743, 25.3, 0.48, 5.1], "300 to 400": [14.8, 0.673, 19.7, 0.5, 7.4], "400 to 500": [12.9, 0.519, 11.5, 0.47, 11.4], "500 to 600": [11.6, 0.358, 6.0, 0.39, 14.3], "600 to 700": [10.6, 0.247, 3.0, 0.31, 22.5], "700 to 800": [9.7, 0.237, 2.2, 0.25, 21.0], "800 to 900": [7.5, 0.247, 1.3, 0.19, 10.7], "900 to 1000": [2.9, 0.217, 0.4, 0.09, 3.3], "1000 to 1100": [0.3, 0.068, 0.0, 0.03, 0.7]}}, "dielectric_response": {"method": "Perturbation theory in r²SCAN+rVV10 by our DFT code, on a shifted 2×2×2 mesh, with the ions' part from the harmonic modes at Γ. One soft mode can dominate that part in a cell, so these are medians over every cell.", "known_error": "These weren't themselves checked against measurements. In 356 oxide cells both constants were a median 2% above those of a method in VASP, whose static constant erred by about 25% against measured oxides. That one was 1.6 to 1.8 times too high for five of nine films with much La or Zr, and only 0.4 to 0.6 of the four highest measured constants, those of Nb₂O₅, SrTa₂O₆, LaLuO₃ and a bismuth borate.", "electronic_dielectric_constant": 2.99, "static_dielectric_constant": 9.51, "mean_born_charges_e": {"Al": 2.56, "Mg": 2.01, "N": -2.16, "O": -1.88}}, "run_times": ["r²SCAN+rVV10 relaxation, perturbation theory with a field and Allen–Feldman sums in our DFT code, 6 runs (96 to 101 atoms): 317 to 383 s each on 16 vCPUs (AMD EPYC)."]}